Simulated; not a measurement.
{"formula": "Sr2ZnBiN", "space_group": "P4/mmm", "property": "plasma frequency and Fermi velocity", "method": {"name": "r²SCAN", "program": "The DFT code and BoltzTraP2 26.3.1", "known_error": "In our tests on 28 metals, its plasma frequencies missed the measured ones by 13% in the median and were mostly too high, most of all in the magnets Fe and FeSn, at 1.7 and 2.6 times the measured."}, "notes": ["BoltzTraP2 interpolated the bands from 420 irreducible k-points. The sums over the Fermi surface are at 300 K, without spin–orbit coupling. The plasma frequency is Drude's, unscreened. All electrons are taken to have one mean free path λ, which isn't calculated. Correlations that make electrons heavier are left out."], "values": {"plasma_frequency_eV": 2.31, "rms_fermi_velocity_1e5_m_per_s": 5.53, "resistivity_times_mean_free_path_1e-16_ohm_m2": 56.8, "lowest_plasma_frequency_eV": 1.52, "highest_plasma_frequency_eV": 3.38, "resistivity_times_mean_free_path_along_best_axis_1e-16_ohm_m2": 31.6, "resistivity_times_mean_free_path_along_worst_axis_1e-16_ohm_m2": 94.7}, "structure": {"cell": {"a": 5.501, "c": 3.998}, "sites": [["Sr", "2e", 0, 0.5, 0.5], ["Zn", "1a", 0, 0, 0], ["Bi", "1c", 0.5, 0.5, 0], ["N", "1b", 0, 0, 0.5]], "relaxed_in": "r²SCAN", "starting_structure": "a calculated one from the Alexandria database"}, "ground_state": {"method": "r²SCAN", "program": "dft", "energy_above_hull_meV_per_atom": 120, "magnetic_order": "none"}, "notes_on_the_results": {"notes": ["The plasma frequency is 1.52 eV in the ab plane and 3.38 along c, with a root mean square of 2.31. On their own k-mesh, these sums have 0.16 states per eV and atom at the Fermi level.", "The resistivity times λ is 94.7 × 10⁻¹⁶ Ω m² in the ab plane and 31.6 along c, with a harmonic mean of 56.8.", "The remaining notes are on the crystal's structure and ground state.", "The crystal lies 120 meV per atom above another structure of this formula, one built by analogy with a form of Sr₂ZnAsN, in space group P2_1/m.", "Spin–orbit coupling takes the ground state's density of states at the Fermi level from 0.16 to 0.11 per eV per atom."]}, "run_times": {"this_property": ["r²SCAN single point with band energies, 4 runs (5 atoms, 350 k-points): from 11 s (bands at 70 k-points) to 40 s (bands at 320 k-points) on 4 vCPUs (Intel Xeon), summing to 1.7 min.", "r²SCAN single point with band energies (5 atoms, 350 k-points, bands at 420 k-points): 23 s on 16 vCPUs (Intel Xeon).", "BoltzTraP2, band interpolation and Boltzmann transport, 3 runs (5 atoms, 2 bands): from 4 s (168 irreducible k-points) to 5 s (420 irreducible k-points) on 4 vCPUs (AMD EPYC), summing to 14 s.", "Together these used 14 vCPU-minutes."]}}